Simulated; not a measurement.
{"formula": "Y2CoSe", "space_group": "Cmcm", "property": "plasma frequency and Fermi velocity", "method": {"name": "r²SCAN", "program": "The DFT code and BoltzTraP2 26.3.1", "known_error": "In our tests on 28 metals, its plasma frequencies missed the measured ones by 13% in the median and were mostly too high, most of all in the magnets Fe and FeSn, at 1.7 and 2.6 times the measured."}, "notes": ["The sums over the Fermi surface are at 300 K, without spin–orbit coupling. The plasma frequency is Drude's, unscreened. All electrons are taken to have one mean free path λ, which isn't calculated. Correlations that make electrons heavier are left out.", "These are the figures of the magnetic order that is given, and can change much with that order.", "The remaining notes are on the crystal's structure and ground state.", "r²SCAN can give a metal moments that are too large, or that the real one lacks, and can choose the wrong order."], "caution": "Some of these results are doubtful; see the notes after them.", "values": {"plasma_frequency_eV": 2.12, "rms_fermi_velocity_1e5_m_per_s": 3.17, "resistivity_times_mean_free_path_1e-16_ohm_m2": 39.0, "lowest_plasma_frequency_eV": 1.02, "highest_plasma_frequency_eV": 2.87, "resistivity_times_mean_free_path_along_best_axis_1e-16_ohm_m2": 23.2, "resistivity_times_mean_free_path_along_worst_axis_1e-16_ohm_m2": 122}, "structure": {"cell": {"a": 4.065, "b": 22.552, "c": 3.981}, "sites": [["Y", "4c", 0, 0.0648, 0.25], ["Y", "4c", 0, 0.321, 0.25], ["Co", "4c", 0, 0.4756, 0.25], ["Se", "4c", 0, 0.1929, 0.25]], "relaxed_in": "r²SCAN", "starting_structure": "a calculated one from the Alexandria database"}, "ground_state": {"method": "r²SCAN", "program": "dft", "energy_above_hull_meV_per_atom": 28, "magnetic_order": "antiferromagnetic"}, "notes_on_the_results": {"notes": ["The plasma frequency is 2.87 eV along c, 2.06 along a and 1.02 along b, with a root mean square of 2.12. On their own k-mesh, these sums have 0.39 states per eV and atom at the Fermi level.", "The resistivity times λ is 23.2 × 10⁻¹⁶ Ω m² along c, 38.9 along a and 122 along b, with a harmonic mean of 39.0.", "A check of the slopes at some points suggests that the interpolation makes the plasma frequency about 5% too low."]}, "run_times": {"this_property": ["r²SCAN single point with band energies, 32 runs (16 atoms, 240 k-points, spin-polarised): from 51 s (bands at 59 k-points) to 2.5 min (bands at 575 k-points) on 16 vCPUs (AMD EPYC), summing to 61 min.", "BoltzTraP2, band interpolation and Boltzmann transport, 4 runs (16 atoms, 12 bands): from 4 s (59 irreducible k-points) to 13 s (1,176 irreducible k-points) on 4 vCPUs (AMD EPYC), summing to 27 s.", "BoltzTraP2, band interpolation and Boltzmann transport, 2 runs (16 atoms, 12 bands): 40 s (3,289 irreducible k-points) and 3.5 min (9,196 irreducible k-points) on 32 vCPUs.", "Together these used 18 vCPU-hours."]}}